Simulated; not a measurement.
{"formula": "CsTaB2O6", "space_group": "Pmn2_1", "property": "point defect", "of": {"defect": "O vacancy", "site": ["O", "2a", 0, 0.0382, 0.3827]}, "method": {"name": "HSE06 supercell at one k-point, with the atoms held where r²SCAN left them after a search in PBEsol, and corrected for its size", "program": "VASP 6.6.1, with our DFT code for the band gap and the permittivities, and pydefect 0.10.1 for the correction", "known_error": "Seven anion vacancies' levels were 0.5 eV from measured ones on average."}, "notes": ["In such a compound of Ta, HSE06's gap may be too wide as well as too narrow, and the levels' depths err with it.", "The remaining notes are on the crystal's structure and ground state.", "In a wide-gap oxide of Ti, V, Nb, Ta, Mo or W, the gap in r²SCAN is typically 0 to 15% below the measured edge of absorption, by our tests."], "caution": "Some of these results are doubtful; see the notes after them.", "structure": {"cell": {"a": 7.606, "b": 3.91, "c": 9.834}, "sites": [["Cs", "2a", 0, -0.0164, 0], ["Ta", "2a", 0, 0.5592, 0.3852], ["B", "4b", 0.1626, 0.4938, 0.6741], ["O", "2a", 0, 0.0382, 0.3827], ["O", "2a", 0, 0.4806, 0.7402], ["O", "4b", 0.1756, 0.5334, 0.5378], ["O", "4b", 0.1914, 0.5368, 0.2517]], "relaxed_in": "r²SCAN", "starting_structure": "a measured one from the Crystallography Open Database"}, "values": {"host_band_gap_eV": 4.94, "stable_charges": [2, 1, 0], "further_charges_may_be_stable": true, "transition_levels": [{"charges": "+2/+1", "above_valence_band_eV": 4.33, "below_conduction_band_eV": 0.6}, {"charges": "+1/0", "above_valence_band_eV": null, "below_conduction_band_eV": null}]}, "ground_state": {"method": "r²SCAN", "program": "our DFT code", "energy_above_hull_meV_per_atom": 0, "magnetic_order": "none"}, "notes_on_the_results": {"notes": ["Charges from +2 to 0 were calculated, in a supercell of 80 atoms whose images lie 10.9 Å apart. There, at one mean-value k-point, away from Γ, VASP relaxed nine defect structures with PBEsol, and then, with r²SCAN, the best at each charge that the defect held. A relaxation stops, often at its first step in the second functional, once it is predicted to gain under 4 meV more in the first or 8 meV in the second, and that gain is counted. One that runs out of steps may have up to 50 meV left. The size correction (after Kumagai and Oba) uses a static permittivity of 10 to 22 by axis. Of three sites it is on the one that is lowest at a charge of +2, by 2.18 and 2.51 eV in PBEsol. Its other charges were started only there, and on another site its levels may differ. Of the four sites that O has, only three were calculated.", "VASP then ran HSE06 on three of the defect's structures and on the perfect cell, with the atoms held. Those are the states that were stable in r²SCAN or might become so, and the hybrid hasn't tested any other charge. The valence-band top is the perfect cell's highest level, moved by r²SCAN's step from its k-point to the true top, and the gap of 4.9 eV is HSE06's by our DFT code. These values leave out spin–orbit coupling, which narrows the ground state's gap by 0.05 eV.", "As the Fermi level rises through the gap, the defect's charge goes from +2 to +1, then 0. (+2/+1) lies 4.33 eV above the valence-band top and 0.60 eV below the conduction-band bottom. (+1/0) isn't settled: at a charge of 0, a further electron may well be held like the one before it, but this method can't show by how much. It isn't known whether the defect can turn negative.", "Counting from the valence-band top, the study from r²SCAN's energies, in the same gap, has (+2/+1) at 3.93 eV; (+1/0) not settled. That study's energy at a charge of +1 isn't plain r²SCAN's, whose self-interaction tends to spread a carrier. The trapped electron's energy is taken from its orbital, as calculated in the same structure without that carrier.", "At a charge of +2, its 2 nearest Ta (at first 1.87 to 2.04 Å away) move by up to 0.4 Å outwards and 0.1 Å inwards. At a charge of +1, with one unpaired electron and 60% of the atoms' spin on two Ta, its 2 nearest Ta (at first 1.87 to 2.04 Å away) move by up to 0.3 Å outwards and 0.1 Å inwards.", "At a charge of +2, HSE06 leaves a force of 1.0 eV/Å, net of any in the perfect cell, on an atom, so that state might gain up to some tenths of an eV by relaxing. With self-interaction taken out, the study in r²SCAN traps an electron 1.01 eV from the conduction-band bottom, at a charge of +1. Methods can differ by half an eV or more on such a carrier, even on one structure."]}, "run_times": {"this_property": ["Our DFT code, r²SCAN single point (20 atoms, 36 k-points): 14 s on 4 vCPUs (AMD EPYC).", "Our DFT code, HSE06 single point with band energies (20 atoms, 20 k-points, bands at 3 k-points): 68 s on 16 vCPUs (AMD EPYC).", "Our DFT code, r²SCAN single point with band energies (20 atoms, 72 k-points, bands at 4 k-points): 21 s on 4 vCPUs (AMD EPYC).", "Our DFT code, r²SCAN DFPT Γ-point phonons, permittivity and Born charges with their ground state (20 atoms, 36 k-points, further k-points of its own for the field's response): 64 s on 16 vCPUs (AMD EPYC).", "pydefect, finite-size charge corrections, 15 runs: 2 to 9 s each on 4 vCPUs, summing to 49 s.", "Its runs, timed or not, include those on the perfect crystal, and the semilocal search for the defect's structures."]}}